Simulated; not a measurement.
{"formula": "HfSnSi2O7", "space_group": "C2", "property": "point defect", "of": {"defect": "Si on Hf's site"}, "method": {"name": "r²SCAN supercell at one k-point, searched from several starting structures in PBEsol, relaxed in VASP, given its energies by single points in our DFT code, corrected for its size, and set against HSE06's band edges", "program": "VASP 6.6.1 for the supercells' structures, with our DFT code for their energies, our DFT code for the band edges and the permittivity, and pydefect 0.10.1 for the correction", "known_error": "This sort of defect wasn't checked systematically, but donors' levels deeper than 0.1 eV were 0.4 eV from measured ones on average, and anion vacancies' 0.6 eV, and localised holes were up to 0.8 eV too deep; formation energies were 0.5 eV off for Schottky and Frenkel pairs, nearly all in halides, and a like calculation of neutral oxygen vacancies was 0.8 eV off. All those tests but the oxygen vacancies' had VASP's energies for the supercells, and not our DFT code's. The cells weren't relaxed again in our DFT code, which would usually change the energies only slightly. A capture's relaxation and emission peak are more sensitive to that."}, "notes": ["The remaining notes are on the crystal's structure and ground state.", "The gap in r²SCAN is typically 20 to 30% too narrow, by our tests."], "caution": "Some of these results are doubtful; see the notes after them.", "structure": {"cell": {"a": 7.013, "b": 8.667, "c": 4.661, "beta": 100.49}, "sites": [["Hf", "2a", 0, 0, 0], ["Sn", "2a", 0, 0.3931, 0], ["Si", "4c", 0.2111, 0.6812, 0.428], ["O", "2b", 0, 0.6268, 0.5], ["O", "4c", 0.1373, 0.1926, 0.2632], ["O", "4c", 0.1808, 0.8404, 0.2381], ["O", "4c", 0.2081, 0.0447, 0.7575]], "relaxed_in": "r²SCAN", "starting_structure": "a calculated one from the Open Quantum Materials Database"}, "values": {"host_band_gap_eV": 4.16, "stable_charges": null, "transition_levels": [{"charges": "+4/+1", "above_valence_band_eV": null, "below_conduction_band_eV": null}, {"charges": "+1/0", "above_valence_band_eV": null, "below_conduction_band_eV": null}], "formation_energy_with_fermi_level_at_valence_band_top_eV": {"+4": null, "+2": null, "+1": 0.98, "0": 2.53}, "formation_energy_with_fermi_level_in_mid_gap_eV": 2.53, "growth_for_these_energies": {"favours_the_defect": "most", "chemical_potentials_from_elements_at_0_K_eV": {"Si": -3.46, "Hf": -6.04}, "in_equilibrium_with": ["the phases into which the crystal would decompose, in its place", "solid SiO₂ from the Materials Project", "solid HfSiO₄ from the Materials Project"]}, "unpaired_electrons": {"+4": null, "+1": 1, "0": 0}, "capture_of_a_carrier": {"charge_before": 1, "captures": "electron", "zero_phonon_line_eV": 2.61, "relaxation_energy_eV": 1.3, "mean_phonon_energy_meV": null, "huang_rhys_factor": null, "classical_barrier_to_nonradiative_capture_eV": null, "emission_peak_if_radiative_eV": 1.31, "emission_width_at_300_K_eV": null}}, "ground_state": {"method": "r²SCAN", "program": "our DFT code", "energy_above_hull_meV_per_atom": 97, "magnetic_order": "none"}, "notes_on_the_results": {"notes": ["Charges from +4 to −2 were calculated, in a supercell of 88 atoms whose images lie 10.6 Å apart. There, at one mean-value k-point, away from Γ, VASP relaxed a range of defect structures with PBEsol, and then, with r²SCAN, the best at each charge that the defect held. A relaxation stops, often at its first step in the second functional, once it is predicted to gain under 4 meV more in the first or 8 meV in the second, and that gain is counted. One that runs out of steps may have up to 50 meV left. The size correction (after Kumagai and Oba) uses a static permittivity of 11 to 68 by axis.", "Aligned by the mean electrostatic potential, HSE06's valence-band top lies 0.46 eV below r²SCAN's, and its conduction-band bottom 0.28 eV above r²SCAN's, whose gap is 3.42 eV with the supercell's settings. These values leave out spin–orbit coupling, which narrows the ground state's gap by 0.04 eV. Unless it is said below, a deep level stays put while those edges move, so its depth changes by that edge's shift.", "The formation energies and levels are from single points in our DFT code with r²SCAN, at the same k-point, on the structures that VASP relaxed: the perfect cell's and the defect's at charges of +4, +3, +2, +1, 0, −1 and −2, and also as the trapped hole distorts it. The elements' energies are our DFT code's too, as the chemical potentials are. The structures, the spins, the orbitals that decide which states count and the relaxation that follows a capture are VASP's. So are r²SCAN's own gap and band edges above, and the energy by which the perfect crystal traps a carrier, which therefore compares only roughly with the energies here. The further structures were compared by VASP's energies too.", "The level (+4/+1) is where those two charges cross, but the charge +3 may be stable between them, since its electron might trap itself in so polar a crystal, and no distortion that would trap it was calculated. At the level (+1/0) the hole is localised on a single Sn (one with 4 O neighbours). Its energy is taken from the orbital that it empties, in the distorted cell with that orbital filled, since r²SCAN would spread it out, and moves with the valence-band top from r²SCAN to HSE06.", "At a charge of 0, it has 6 O at 1.80 to 1.97 Å, where Hf had 6 O at 2.04 to 2.19 Å. At a charge of −1, with one unpaired electron and 70% of the atoms' spin on two Sn, it has 6 O at 1.77 to 1.97 Å, where Hf had 6 O at 2.04 to 2.19 Å, and one Sn atom has moved 0.7 Å towards the defect's site. At a charge of −2, it has 3 O at 1.75 to 1.87 Å, where Hf had 6 O at 2.04 to 2.19 Å (of which 3 O are now 2.75 to 2.88 Å away), and lies 0.6 Å off the site, and one Sn atom has moved 0.8 Å towards the defect's site. At a charge of +4, it has 5 O at 1.66 to 1.88 Å, where Hf had 6 O at 2.04 to 2.19 Å (of which 1 O is now 2.70 Å away), and lies 0.3 Å off the site. At a charge of +1 the defect has the localised hole. 52% of its orbital is on one Sn, with 30% in all on four O nearby. The Sn's 4 bonds to O, of 2.26 to 2.53 Å, change by between −0.23 and +0.07 Å. The Sn moves 0.30 Å relative to those neighbours. A bond breaks between one O and one Si, which part from 1.96 to 2.72 Å.", "At a charge of +2 it or the atoms near it can rearrange, but the best such structure that was found didn't come out stable: it has 6 O at 1.75 to 2.08 Å, where Hf had 6 O at 2.04 to 2.19 Å.", "These energies put the crystal 97 meV per atom above its competing phases of other formulas, so it is taken as level with them, which narrows the chemical potentials' range or fixes them.", "At a charge of +1 the defect can capture an electron from the conduction-band bottom, which frees 2.61 eV. The atoms then move, and give 1.30 eV to phonons, so the emission peaks at 1.31 eV. Of that relaxation, 0.38 eV is the correction for the cell's size, mostly for the ions' polarisation beyond it. The motion and its forces are only those within the cell. By the forces that set off that motion, the phonons' mean energy is 63 meV, and so the Huang–Rhys factor is 21. That makes the band 0.67 eV wide at half its height in the cold, and 0.74 eV at 300 K. The two states' parabolas cross 0.33 eV up, which is the classical barrier to capture without light. The atoms can also come to rest in another structure, as the check of that charge shows, and the energy that they give to phonons includes the further fall from there. Any error in HSE06's gap passes into these energies. One pair of parabolas doesn't describe a move with two such ends, so the phonons' energy, the Huang–Rhys factor, the width and the barrier can't be trusted. The electron is taken from its band's edge, though by this method it first traps itself in this crystal, by 1.31 eV, which would lower the zero-phonon line by as much. In our tests in GaN, this method's emission peaks were 0.15 to 0.9 eV too low.", "As a check, the structure that traps the hole was relaxed in r²SCAN without it, at a charge of 0. It ended in another structure, 0.08 eV above the state that is counted.", "A state at a charge of +3 isn't counted, since this method can't put a further, loosely held hole on the same footing as the trapped first one.", "At a charge of −1, but for the move of the conduction-band bottom to HSE06's, electrons are bound hardly more deeply than in the perfect crystal, if at all, and may lie on the host. So that charge isn't counted. By this method a hole also traps itself in the perfect crystal, by 1.29 eV, so no more than the rest of its depth binds it to the defect. Whether a charge more negative than 0 is stable isn't known, since that turns on an energy that this method can't give.", "These numbers aren't settled, and are only for information. With the Fermi level at the valence-band top, the formation energy came out at 5.65 eV at a charge of −1 and 8.95 eV at −2. Counted from the valence-band top, the runs put the level (0/−1) at 3.12 eV and the level (−1/−2) at 3.30 eV.", "O₂ is taken as no richer than at 1000 K and 1 bar, and all else is at 0 K. With the Fermi level near enough to the valence-band top its energy may be below zero, and if so it would form until it had pushed the Fermi level back. No growth is in equilibrium with so unstable a crystal. Its own atoms' chemical potentials are on average 0.10 eV higher than those that are used, and one element's may be many times that, which would shift the formation energies, but not the levels.", "By this method, the last hole at a charge of +4 is bound hardly more deeply, if at all, than one that traps itself in the perfect crystal, which gains 1.29 eV with its self-interaction avoided. So it may belong or pass to the host, and that charge may not be stable. An electron that might trap itself beside it wasn't sought. This Si has no valence electron left to give once the defect's charge is 0, so at +4 the further holes are on the host's atoms. Only the nearest neighbours are listed, so longer bonds may be left out. HSE06 often makes so wide a gap too narrow, by a few tenths of an eV or, in the widest, by over 2 eV, so levels may lie further from one edge or both than is given, and one just inside the true gap may be missed. The edges' error also passes into the formation energies of charged states, and of those with a shallow or localised carrier.", "At one or more charges, the potentials at the distant atoms, on which the correction for the supercell's size is aligned, disagree among themselves. So that correction is unusually uncertain there, and the values that it's likeliest to spoil aren't given.", "With two or more holes, this defect may have a lower structure than the search found, since the atoms around it can then bond or move in more ways than were tried. So the values that this is likeliest to change aren't given, and the others are for the structures that were found."]}, "run_times": {"this_property": ["Our DFT code, r²SCAN single point (11 atoms, 75 k-points): 14 s on 4 vCPUs (Intel Xeon).", "Our DFT code, HSE06 single point (11 atoms, 36 k-points): 23 s on 16 vCPUs (AMD EPYC).", "Our DFT code, r²SCAN single point with band energies (11 atoms, 196 k-points, bands at 4 k-points): 20 s on 4 vCPUs (Intel Xeon).", "Our DFT code, r²SCAN DFPT Γ-point phonons, permittivity and Born charges with their ground state (11 atoms, 75 k-points, further k-points of its own for the field's response): 23 s on 16 vCPUs (AMD EPYC).", "pydefect, finite-size charge corrections, 33 runs: 2 to 5 s each on 4 vCPUs, summing to 92 s.", "Our DFT code, r²SCAN single point, 9 runs (88 atoms, 1 k-point): from 53 s to 2.0 min (spin-polarised, charged cell) on 4 vCPUs (Intel Xeon), summing to 12 min.", "Our DFT code, r²SCAN single point with band energies (11 atoms, 196 k-points, bands at 18 k-points): 15 s on 4 vCPUs (Intel Xeon).", "Its runs, timed or not, include those on the perfect crystal, and any on an element, but not those behind its hull of competing phases."]}}